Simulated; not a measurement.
{"molecule": "Ni(dmap)", "what": "The cross section and rate for the ionisation of (1-dimethylamino-2-propoxo)nickel by electrons, with its polarisability, in the gas", "formula": "C5H12NNiO", "ligands": {"dmap": "1-dimethylamino-2-propoxo"}, "about": "Each species is calculated as one molecule in vacuum, in its lowest form found. Molecules are chosen to fill series, and some have never been made.", "series": ["The ions of NiX, in the gas"], "method": {"structure": "The lowest form found of the neutral, a doublet, from starts that the learned potential OrbMol-v2 proposed. It was relaxed in ωB97X-D3(BJ), in PySCF.", "cross_section": "The binary-encounter-Bethe (BEB) model of Kim and Rudd (Phys. Rev. A 50, 3954), a formula with no fitted constant, on the binding and kinetic energies of Hartree–Fock orbitals from PySCF 2.15.1. Those are in def2-TZVP. The level with the largest share (41%) of the orbital that ωB97X-D3(BJ)'s ion lacks is moved to ωB97M-V's vertical ionisation energy, as is any that lies above that, and the others keep Hartree–Fock's energies, which are often too deep. The rates depend strongly on those levels, so they're rougher than the peak. It's the total over all the ions that a collision gives, but leaves out excitation followed by autoionisation. Orbitals of like energies are listed together. Atoms beyond Ne have that basis uncontracted, and SBKJC core potentials, after Huo and Kim (Chem. Phys. Lett. 319, 576). Ionisation from those cores is left out.", "on_G₀W₀'s_levels": "The same sum, on ωB97X-D3(BJ)'s orbitals in that basis, with their binding energies from PySCF's G₀W₀ (density-fitted, by analytic continuation), and with no level moved. Each estimates a band of the photoelectron spectrum, without spin–orbit coupling, though beyond about 20 eV a real band often breaks up into satellites. Levels that DFT puts deeper than 40 eV only keep DFT's energies, and are marked so. A level's make-up is Löwdin's, in the free atoms' orbitals. Each spin has levels of its own, which only roughly stand for the ion's multiplets.", "dipole_and_polarisability": "ωB97M-V without its VV10 term, in PySCF, with all electrons in x2c-TZVPPall and diffuse functions. The polarisability is the electronic part alone, from the dipole in small static fields."}, "checks_against_measurements": ["On 1 measured peak cross section of a transition metal's compound, BEB on Hartree–Fock's levels is off by 0.30 Å² (2.0%), but that is too few to judge. BEB on G₀W₀'s levels is off by 9.7%.", "The rates, and the cross sections away from the peak, aren't checked.", "On 23 measured first photoelectron bands of transition metals' compounds (mostly closed shells), G₀W₀ is off by a mean of 0.25 eV (2.6%) and at most 0.7 eV, which passes the limit of 5% that was set beforehand. Their deeper levels aren't checked.", "On 16 measured polarisabilities (of hydrides, halides, three metallocenes and OsO4), ωB97M-V is off by a mean of 0.31 Å³ (3.6%), which passes the limit of 6% that was set beforehand, as do its trends. It had no case like this one, so this counts as unchecked."], "doubts": ["Some of these results are doubtful; see the notes after them."], "vertical_ionisation_energy_eV": {"ωB97M-V": 6.6, "PBE0-D3(BJ)": 6.43, "r²SCAN-D4": 6.31, "B2GP-PLYP-D3(BJ)": 6.03}, "Hartree–Fock_orbitals_[binding_eV,kinetic_eV,electrons]": [[6.3, 17.9, 1, "moved to the ionisation energy"], [10.2, 58.3, 2, "moved to the ionisation energy"], [10.9, 60.4, 2], [12.0, 52.3, 1], [12.4, 47.1, 1], [13.5, 41.3, 4], [14.0, 48.2, 2], [14.4, 34.0, 2], [15.0, 33.1, 2], [15.3, 42.0, 2], [15.7, 30.5, 1], [15.8, 36.2, 1], [15.8, 48.0, 2], [16.4, 102.4, 1], [16.5, 82.7, 1], [16.9, 206.0, 2], [17.3, 140.1, 1], [17.5, 197.0, 1], [17.7, 157.0, 2], [17.9, 95.3, 1], [18.2, 154.1, 2], [18.5, 67.0, 1], [18.6, 76.7, 1], [18.7, 132.8, 1], [19.2, 58.6, 1], [19.4, 90.4, 1], [21.1, 43.8, 2], [23.3, 40.2, 2], [25.8, 37.3, 2], [26.9, 36.9, 2], [27.8, 41.9, 2], [34.3, 61.0, 2], [35.1, 52.3, 2], [86.6, 126.1, 2], [88.9, 126.4, 2], [91.3, 127.4, 2], [135.0, 66.6, 2], [306.4, 436.0, 10], [425.0, 601.9, 2], [557.0, 794.5, 2]], "BEB_cross_section_Å²": {"8 eV": 0.679, "10 eV": 1.6, "12 eV": 2.42, "15 eV": 3.9, "20 eV": 7.39, "30 eV": 12.9, "50 eV": 18.0, "70 eV": 19.4, "100 eV": 19.3, "200 eV": 16.0, "500 eV": 9.9, "1000 eV": 6.15}, "its_peak": {"eV": 81, "Å²": 19.5}, "BEB_rate_coefficient_for_Maxwellian_electrons_m³_per_s": {"kT = 2 eV": {"value": 1.7e-15, "with_the_methods'_highest_and_lowest_ionisation_energies": [1.7e-15, 2.4e-15]}, "kT = 3 eV": {"value": 7.8e-15, "with_the_methods'_highest_and_lowest_ionisation_energies": [7.8e-15, 9.8e-15]}, "kT = 5 eV": {"value": 3.4e-14, "with_the_methods'_highest_and_lowest_ionisation_energies": [3.4e-14, 3.9e-14]}, "kT = 10 eV": {"value": 1.4e-13, "with_the_methods'_highest_and_lowest_ionisation_energies": [1.4e-13, 1.5e-13]}}, "on_G₀W₀'s_levels": {"G₀W₀_levels_[binding_eV,kinetic_eV,electrons,make-up]": [[6.6, 176.3, 1, "74% Ni 3d"], [6.8, 159.4, 1, "56% Ni 3d, 32% O 2p"], [7.3, 223.9, 1, "98% Ni 3d"], [7.4, 127.8, 2, "50% O 2p, 34% Ni 3d"], [7.7, 200.4, 1, "82% Ni 3d"], [7.9, 207.8, 1, "83% Ni 3d"], [8.1, 229.0, 1, "98% Ni 3d"], [8.5, 220.0, 1, "89% Ni 3d"], [8.7, 125.1, 1, "46% Ni 3d, 37% O 2p"], [8.8, 84.6, 1, "56% O 2p"], [9.0, 158.7, 1, "63% Ni 3d, 21% O 2p"], [9.7, 107.8, 1, "31% Ni 3d, 22% O 2p"], [10.7, 50.5, 1, "52% N 2p, 21% H 1s"], [11.3, 95.4, 1, "31% Ni 3d, 27% N 2p"], [12.0, 38.2, 1, "46% C 2p, 33% H 1s"], [12.0, 47.3, 1, "40% C 2p, 31% H 1s"], [12.3, 43.8, 2, "48% C 2p, 22% O 2p"], [12.4, 52.0, 2, "44% C 2p, 22% O 2p"], [13.2, 32.7, 2, "57% C 2p, 33% H 1s"], [13.8, 32.6, 2, "54% C 2p, 36% H 1s"], [14.2, 34.2, 4, "56% C 2p, 27% H 1s"], [14.6, 30.4, 2, "60% C 2p, 32% H 1s"], [15.1, 34.1, 2, "52% C 2p, 24% H 1s"], [16.1, 36.3, 2, "46% C 2p, 22% N 2p"], [16.8, 30.8, 3, "51% C 2p, 21% H 1s"], [16.9, 27.9, 1, "50% C 2p, 22% N 2p"], [18.4, 38.9, 2, "34% C 2p, 25% H 1s"], [20.4, 40.2, 2, "32% H 1s, 27% C 2s"], [22.4, 38.3, 2, "45% C 2s, 27% H 1s"], [23.6, 37.9, 2, "47% C 2s, 30% H 1s"], [23.7, 43.7, 2, "44% C 2s"], [28.2, 65.0, 2, "52% O 2s"], [29.4, 47.7, 2, "39% N 2s, 27% C 2s"], [71.0, 124.8, 4, "100% Ni 3p", "DFT's"], [72.9, 125.4, 2, "100% Ni 3p", "DFT's"], [112.5, 65.8, 2, "99% Ni 3s", "DFT's"], [280.0, 435.5, 10, "99% C 1s", "DFT's"], [393.5, 601.5, 2, "100% N 1s", "DFT's"], [520.3, 793.9, 2, "100% O 1s", "DFT's"]], "BEB_cross_section_Å²": {"8 eV": 0.197, "10 eV": 0.933, "12 eV": 1.86, "15 eV": 4.01, "20 eV": 8.64, "30 eV": 15.6, "50 eV": 21.9, "70 eV": 23.6, "100 eV": 23.7, "200 eV": 19.9, "500 eV": 12.5, "1000 eV": 7.81}, "its_peak": {"eV": 84, "Å²": 23.9}, "BEB_rate_coefficient_for_Maxwellian_electrons_m³_per_s": {"kT = 2 eV": 1.1e-15, "kT = 3 eV": 6.6e-15, "kT = 5 eV": 3.5e-14, "kT = 10 eV": 1.6e-13}, "agreement": "Its first level, at 6.59 eV, is within 1% of ωB97M-V's vertical ionisation energy. Its peak is 22% above that on Hartree–Fock's levels, and its rate at kT = 3 eV is 16% below theirs."}, "in_ωB97M-V": {"dipole_moment_D": 5.05, "mean_polarisability_Å³": 15.4}, "atoms_in_ωB97X-D3(BJ)_Å": "Ni 0.000 0.000 0.000; O -0.213 0.722 -1.697; C 0.419 -0.131 -2.593; C 0.972 0.642 -3.792; C 1.573 -0.900 -1.912; N 1.147 -1.534 -0.632; C 0.306 -2.714 -0.889; C 2.315 -1.917 0.168; H -0.294 -0.892 -2.996; H 0.149 1.178 -4.288; H 1.704 1.391 -3.449; H 1.454 -0.021 -4.530; H 2.360 -0.172 -1.659; H 2.008 -1.670 -2.580; H -0.580 -2.419 -1.465; H 0.866 -3.482 -1.456; H -0.023 -3.147 0.067; H 2.941 -2.658 -0.366; H 1.985 -2.359 1.119; H 2.924 -1.028 0.383", "notes_on_the_results": {"doubts": ["Hartree–Fock settled in another electronic state than DFT's, so the sum on its levels is rougher than usual.", "In the reference determinant of B2GP-PLYP-D3(BJ), Ni(dmap) is a mixture of spins (⟨S²⟩ is 1.64, against 0.75 for a pure doublet), which makes B2GP-PLYP-D3(BJ) less sure.", "In B2GP-PLYP-D3(BJ), Ni(dmap) slid away from the electronic state that it started in."]}, "run_times": ["ωB97X-D3(BJ) relaxations of a neutral species, with its vibrations, and its single points in four functionals and with spin–orbit coupling, and its ions at that structure, its Hartree–Fock orbitals and its dipole in small fields, in PySCF (20 atoms): 4,049 s on 8 vCPUs (AMD EPYC).", "ωB97X-D3(BJ) single points of a neutral and its cation, with the neutral's Hartree–Fock orbitals and G0W0 levels, in PySCF (20 atoms): 410 s on 8 vCPUs (Intel Xeon)."]}